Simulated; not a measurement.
{"material": "ZrCr₂ on 6H-SiC(0001)", "family": "contacts to silicon carbide", "design": {"semiconductor": "6H-SiC", "face": "(0001)", "contact": "ZrCr2"}, "name": "ZrCr₂ on 6H-SiC(0001)", "semiconductor": "6H-SiC", "semiconductor_face": "(0001)", "contact": "ZrCr2", "contact_structure": "relaxed from COD 1524738", "contact_space_group": "Fd-3m", "spin": "none, so any magnetic order is left out", "terminating_element": null, "segregated_element": null, "method": "Periodic cells of alternating semiconductor and contact, each with two interfaces and its own orientation of the contact, which takes the strain. The learned potential PET-MAD chose each cell's endings and arrangement. Our DFT code then relaxed all but the semiconductor's middle in r²SCAN (PAW, 480 eV). A barrier joins r²SCAN's Fermi level to the bulk's HSE06 band edges through the electrostatic potential in that middle, with spin–orbit coupling in the valence edge. It is the named face's, and the interface energy is the mean of that face's and the opposite one's. The interface energy is against the bulk semiconductor and the strained contact, whose strain energy is the learned potential's, at the chemical potentials given, which are in the middle of any range that is left free, and against the pure element for any added atoms. That with no reservoir has each cell at the potentials that favour it least, of those that the two crystals allow. A relaxation has settled once its forces are under 0.12 eV/Å and the next step promises under 0.03 eV, or once they are under 0.35 eV/Å and two steps have gained under 0.03 eV.", "check_against_measurements": {"summary": "This method failed its comparison with measurements on such contacts. Against 8 published barriers of cleanly laid or reacted contacts on bare 6H-SiC, it was 0.39 eV off (root mean square), and 0.18 eV too high on average. Seven more, on oxygen-covered 3C-SiC, were 0.71 eV too low. Over all 15, the difference between two contacts was 0.51 eV off, which is worse than the 0.41 eV of predicting none, and had the right sign in only 12 of 23 pairs that differ by 0.2 eV or more. Most compounds, and interface energies, are unchecked. The calculated gaps are 0.11 to 0.14 eV under the measured ones in Hara's thesis (Kyoto University). So these values are this method's, and aren't known to be a real contact's.", "properties": {}}, "notes": ["with one cell, the barrier is that of the arrangement found, and another search could give a different one", "on this polar face the barrier is rough, as the potential's slope in the semiconductor's middle is followed in a straight line to the face", "every interface is clean and at 0 K; the search lets the outer 3 to 4 Å of each crystal mix, which for a reactive metal can take up most or all of the contact, as that may be only 11 Å thick", "the search is short and can miss the lowest arrangement, and the barriers have no image lowering or band bending", "the k-mesh is shifted to leave out the zone's centre, so states at a band's very edge aren't sampled; a negative barrier means that the Fermi level lies in the band, and its size is rough", "VASP supplied the band edges' small steps from the k-mesh to the true extrema, and the spin–orbit shift", "the search could add or remove outer atoms, so the element that meets the contact needn't be the one that usually ends this face"], "electron_barrier_eV": 0.64, "hole_barrier_eV": 2.27, "hse06_band_gap_eV": 2.91, "interface_energy_J_per_m2": 0.22, "interface_energy_with_no_reservoir_J_per_m2": 0.33, "values_are": "means over the cells", "cells_without_a_result": 0, "barrier_standard_error_eV": 0.27, "barrier_standard_error_is": "from the 0.27 eV by which such a contact's cells usually scatter", "chemical_potentials_against_the_elements_eV": {"Si": -0.36, "C": -0.36, "Zr": 0.0, "Cr": 0.0}, "cells": [{"contact_face": "(111)", "contact_strains_percent": [6.0, 6.0], "area_angstrom2": 24.6, "formula": "C25Cr12Si26Zr7", "electron_barrier_eV": 0.64, "hole_barrier_eV": 2.27, "interface_energy_J_per_m2": 0.22, "rough_electron_barrier_at_the_opposite_face_eV": 1.67, "k_mesh": [6, 6, 1], "largest_force_eV_per_angstrom": 0.048, "relaxation_settled": true, "thickest_mixed_layer_angstrom": 1.5, "contact_atoms": 19, "contact_atoms_over_3.6_angstrom_from_the_semiconductors": 8, "structure_from_the_learned_potential": {"lattice_angstrom": [[0.0, 5.329, 0.0], [-4.615, -2.664, 0.0], [1.396, 0.212, 34.075]], "species": ["Zr", "Cr", "Cr", "Cr", "Zr", "Si", "Si", "C", "C", "C", "Si", "Si", "Si", "C", "C", "C", "Si", "Si", "Si", "C", "C", "C", "Si", "Si", "Si", "C", "C", "C", "Si", "Si", "Si", "C", "C", "C", "Si", "Si", "Si", "C", "C", "C", "Si", "Si", "Si", "C", "C", "C", "Si", "Si", "Si", "C", "C", "C", "Si", "Si", "Si", "Cr", "Zr", "Zr", "C", "Cr", "Cr", "Cr", "Zr", "Cr", "Zr", "Cr", "Cr", "Cr", "Zr", "Cr"], "cartesian_positions_angstrom": [[-3.078, 1.776, -13.068], [-0.762, 3.101, -11.574], [-0.77, 0.451, -11.572], [-3.087, -0.89, -11.572], [-3.079, 1.777, -10.122], [-1.539, -0.888, -9.756], [-4.62, -0.89, -9.751], [-1.54, -0.889, -7.86], [-4.616, -0.89, -7.86], [-3.077, 1.776, -7.86], [-3.078, 0.019, -7.242], [-1.557, 2.654, -7.241], [-4.599, 2.652, -7.241], [-3.079, -0.004, -5.346], [-0.004, 0.001, -5.346], [-1.537, 2.667, -5.345], [-0.002, 1.776, -4.719], [-1.54, 4.441, -4.719], [-3.078, 1.776, -4.723], [0.0, 1.776, -2.831], [-1.538, 4.441, -2.831], [-3.077, 1.776, -2.831], [-1.538, 0.888, -2.204], [-3.077, -1.776, -2.204], [0.0, 3.553, -2.204], [-1.538, 0.888, -0.317], [-3.077, -1.776, -0.317], [0.0, 3.553, -0.317], [-3.077, 0.0, 0.314], [0.0, 0.0, 0.314], [-1.538, 2.664, 0.314], [-3.077, 0.0, 2.206], [0.0, 0.0, 2.206], [-1.538, 2.664, 2.206], [-1.538, 0.888, 2.831], [-3.077, -1.776, 2.831], [0.0, 3.553, 2.831], [-1.539, 0.887, 4.726], [-3.077, -1.774, 4.726], [0.002, 3.553, 4.726], [-0.004, 1.776, 5.345], [-1.536, 4.438, 5.345], [-3.075, 1.78, 5.346], [-1.533, 4.437, 7.243], [-0.006, 1.777, 7.244], [-3.074, 1.783, 7.245], [-3.075, 0.0, 7.836], [-4.615, 2.666, 7.866], [-1.538, 2.667, 7.888], [-3.076, -0.0, 9.72], [-4.62, -2.659, 9.765], [-1.54, 2.668, 9.814], [-4.571, -0.89, 10.38], [-3.113, 1.741, 10.381], [-1.553, -0.84, 10.399], [-4.575, 2.679, 12.106], [-1.55, 2.606, 12.442], [-3.153, -0.083, 12.963], [-0.288, 4.286, 13.556], [-0.864, 0.72, 14.639], [-3.235, 2.099, 14.707], [-0.947, 3.264, 14.954], [-3.22, -0.677, 16.145], [-1.698, 1.961, 16.721], [-0.141, 4.654, 17.139], [-2.452, 3.321, 18.604], [-0.14, 1.986, 18.604], [-2.452, 0.657, 18.588], [-0.142, 4.655, 20.077], [-3.222, -0.678, 20.545]]}, "structure_relaxed_in_r2scan": {"lattice_angstrom": [[0.0, 5.329, 0.0], [-4.615, -2.664, 0.0], [1.407, 0.237, 34.024]], "species": ["Zr", "Cr", "Cr", "Cr", "Zr", "Si", "Si", "C", "C", "C", "Si", "Si", "Si", "C", "C", "C", "Si", "Si", "Si", "C", "C", "C", "Si", "Si", "Si", "C", "C", "C", "Si", "Si", "Si", "C", "C", "C", "Si", "Si", "Si", "C", "C", "C", "Si", "Si", "Si", "C", "C", "C", "Si", "Si", "Si", "C", "C", "C", "Si", "Si", "Si", "Cr", "Zr", "Zr", "C", "Cr", "Cr", "Cr", "Zr", "Cr", "Zr", "Cr", "Cr", "Cr", "Zr", "Cr"], "cartesian_positions_angstrom": [[-3.077, 1.778, -13.013], [-0.764, 3.095, -11.553], [-0.764, 0.458, -11.55], [-3.091, -0.893, -11.553], [-3.079, 1.774, -10.142], [-1.538, -0.887, -9.742], [-4.616, -0.888, -9.727], [-1.539, -0.888, -7.858], [-4.616, -0.889, -7.852], [-3.077, 1.776, -7.869], [-3.076, 0.018, -7.246], [-1.556, 2.656, -7.246], [-4.6, 2.653, -7.246], [-3.076, -0.001, -5.344], [-0.002, 0.001, -5.344], [-1.538, 2.665, -5.344], [-0.0, 1.776, -4.724], [-1.539, 4.44, -4.723], [-3.077, 1.776, -4.724], [0.0, 1.776, -2.831], [-1.538, 4.441, -2.831], [-3.077, 1.776, -2.831], [-1.538, 0.888, -2.204], [-3.077, -1.776, -2.204], [0.0, 3.553, -2.204], [-1.538, 0.888, -0.317], [-3.077, -1.776, -0.317], [0.0, 3.553, -0.317], [-3.077, 0.0, 0.314], [0.0, 0.0, 0.314], [-1.538, 2.664, 0.314], [-3.077, 0.0, 2.206], [0.0, 0.0, 2.206], [-1.538, 2.664, 2.206], [-1.538, 0.888, 2.831], [-3.077, -1.776, 2.831], [0.0, 3.553, 2.831], [-1.54, 0.883, 4.724], [-3.077, -1.778, 4.724], [0.002, 3.548, 4.724], [-0.005, 1.77, 5.345], [-1.535, 4.433, 5.344], [-3.076, 1.777, 5.346], [-1.533, 4.425, 7.24], [-0.008, 1.765, 7.241], [-3.076, 1.775, 7.243], [-3.076, -0.011, 7.831], [-4.618, 2.655, 7.872], [-1.538, 2.655, 7.894], [-3.078, -0.017, 9.693], [-4.62, -2.68, 9.77], [-1.538, 2.65, 9.82], [-4.556, -0.9, 10.396], [-3.109, 1.707, 10.383], [-1.575, -0.852, 10.418], [-4.573, 2.658, 12.104], [-1.567, 2.578, 12.431], [-3.159, -0.11, 13.049], [-0.297, 4.302, 13.577], [-0.874, 0.791, 14.621], [-3.218, 2.18, 14.673], [-0.98, 3.304, 14.968], [-3.203, -0.612, 16.169], [-1.691, 2.0, 16.761], [-0.122, 4.709, 17.131], [-2.439, 3.361, 18.608], [-0.123, 2.023, 18.616], [-2.438, 0.692, 18.601], [-0.129, 4.683, 20.082], [-3.208, -0.649, 20.535]]}}], "notes_on_the_results": {"notes": ["the search could add or remove atoms at the chemical potentials given, as if from a reservoir, and the interface energy includes what that gained; had the two crystals been their only source, with pure elements left over, the same cells would give 0.33 J/m², or less if those elements reacted in turn"]}, "run_times": ["structure search with the learned potential PET-MAD, 2 runs (70 to 193 atoms): 444 to 1,008 s each on 16 vCPUs (AMD EPYC).", "r²SCAN relaxation in our DFT code (70 atoms): 79 s on 16 vCPUs (AMD EPYC).", "r²SCAN single point in our DFT code (70 atoms): 141 s on 16 vCPUs (AMD EPYC)."]}